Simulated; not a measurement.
{"title": "F₂ breaking the Si–Si chain bond of (*Si)(*SiH)SiF₂, on Si(110), with one H on each top Si atom (after 1 HF)", "sort": "cleavage of a chain bond", "process": "chemical etching, by neutral molecules or atoms in a vacuum, with no ions, light or solvent", "equation": "(*Si)(*SiH)SiF₂ + F₂(g) → (*Si)SiF₃ + *SiHF", "notation": "A star marks an atom that is bound to the rest of the solid, a dot a dangling bond, and (g) one molecule or atom in the gas.", "surface": "Si(110), with one H on each top Si atom. On the reacting Si atom, F took the place of H. The surface had already been through (*Si)(*SiH)₂SiF + HF(g) → (*Si)(*SiH)SiF₂ + *SiH₂. Each earlier step gave the lowest such product that a search found, whatever its barrier.", "molecules": ["F₂, fluorine"], "series": [{"series": "A molecule breaks one of a surface atom's bonds (the proton's relay: none; the surface: Si(110), with one H on each top Si atom; the site: 1; the bond: to *SiH (a chain bond); the atom's end groups: F₂; the atom's bonds to the solid: 2; the earlier steps: 1 × HF)", "what_changes": "the etchant", "here": "F₂"}, {"series": "A molecule breaks one of a surface atom's bonds (the etchant: F₂; the proton's relay: none; the surface: Si(110), with one H on each top Si atom; the site: 1; the atom's end groups: F₂; the atom's bonds to the solid: 2; the earlier steps: 1 × HF; the kind of bond: one to the solid)", "what_changes": "the bond", "here": "to *SiH (a chain bond)"}, {"series": "A molecule breaks one of a surface atom's bonds (the etchant: F₂; the proton's relay: none; the atom's end groups: F₂; the atom's bonds to the solid: 2; the earlier steps: 1 × HF; the kind of bond: one to the solid)", "what_changes": "the surface and its site, and where an atom has unlike bonds the one that breaks", "here": "Si(110), with one H on each top Si atom; site 1; (*Si)(*SiH)SiF₂; bond to *SiH (a chain bond)"}, {"series": "A molecule breaks one of a surface atom's bonds (the etchant: F₂; the proton's relay: none; the surface: Si(110), with one H on each top Si atom; the site: 1; the atom's end groups at first: F; the kind of bond: one to the solid; the earlier steps' gas: HF)", "what_changes": "the number of earlier steps on that atom, and where an atom has unlike bonds the one that breaks", "here": "1, (*Si)(*SiH)SiF₂, bond to *SiH (a chain bond)"}, {"series": "A molecule breaks one of a surface atom's bonds (the etchant: X₂; the proton's relay: none; the surface: Si(110), with one H on each top Si atom; the site: 1; the bond: to *SiH (a chain bond); the atom's end groups: X₂; the atom's bonds to the solid: 2; the earlier steps: 1 × HX)", "what_changes": "the halogen X", "here": "F"}], "method": {"slab": "The slab was cut from the bulk crystal, with 5 atomic layers and an H-capped back. The lowest layer and its H are held. For this record DFT relaxed all but the 24 held atoms of the slab's 86 (Si₆₀H₂₄F₂), in a periodic cell of 11.53 by 10.87 Å at 90° (1.25 nm²) that is 27.5 Å high. The cell's sides and the held atoms' places were set beforehand, with our DFT code, another plane-wave PAW code.", "dft": "Plane-wave PAW DFT in VASP 6.6.1, with a cutoff of 500 eV, a 2×2 mesh of k-points shifted from Γ by 0.5 and 0.5 of a step, Gaussian smearing of 0.01 eV and a dipole correction. Each gas is one molecule in a box, at the same cutoff. The PAW datasets are VASP's F_GW_new, H_GW and Si, whose projectors are applied in real space on slabs. Structures were converged on r²SCAN+rVV10's own forces, to 0.03 eV/Å unless a doubt says otherwise, by our optimiser, in which a learned potential only chooses the next point. Each energy is then a single point from a fresh start, with its total moment held at a whole number. Where a closed shell on a slab had orbitals that polarise easily, or a narrow gap, a start with opposed moments was tried too, and a triplet if that won, if the gap was narrow or, in r²SCAN+rVV10, if one atom had filled and empty levels close together. A molecule with a small gap was tried at other total moments. Other methods began from r²SCAN+rVV10's moments, and on a slab kept an open shell's total. The lowest state is given, and that search can miss a lower one. The values in HSE06-D3(BJ), rev-vdW-DF2 and RPBE are such single points on r²SCAN+rVV10's structures, and not those methods' own minima or saddles. RPBE has no dispersion term, so can put a state that dispersion binds, as it does a large adsorbed molecule, far too high. Short launches in RPBE start each run, seed its spins, and print the charges of r²SCAN+rVV10's orbitals, which they then hold still. Their energies and forces, of which VASP can warn, aren't used. HSE06's exact exchange is on VASP's coarser grid (PRECFOCK = Fast), which by an estimate puts about 1% of such cases off by 0.02 to 0.05 eV, or over 10% of a small value.", "search": "Paths were searched with the potential PET-MAD (PET-MAD-S 1.6, learned from r²SCAN without spin), with D3(BJ) added. From 1 choice of reacting atoms it relaxed 80 poses with the bonds half made, tried to climb from 16 of them to saddles, and drove the bonds from 10 other starts, and found 8 paths, repeats included. The lowest paths, if any, were then tried in DFT. A lower path, or another reaction altogether, may exist. Any barrier between the gas and the path's start wasn't searched for in DFT. Beside those counts, a second search from 38 new starts, with another learned potential, offered DFT no further path. Paths that begin after some other reaction were refused. That was so for 2 of the first search's tries, so another reaction may come first. The lowest product was also sought by a second search, from new starts. Products with no other broken bond were also sought from every side of the bond. The searches for paths gave DFT none of this step. In a further try DFT led the etchant to the bond along 2 open lines, which PET-MAD had helped to choose. On a line, one of the etchant's atoms was held near points 0.2 Å apart while the rest relaxed roughly, and was then let go. Saddles were sought freely from the humps of any line that ended as asked. Of 2 starts, 2 gave the step's new bonds with no other change, and none took the etchant to another atom or bond. The path that is given came from that try.", "clusters": "A value “on a cluster” is the slab's in HSE06-D3(BJ), plus the named method's less HSE06-D3(BJ)'s on H10F4Si5, which is cut from each structure around the reacting atoms, with H on its 8 cut bonds. A gas is its own cluster. Those runs are PySCF's, all-electron and scalar-relativistic (X2C), with density fitting and no counterpoise correction. The functionals are in x2c-TZVPPall with added diffuse functions, and the VV10 and rVV10 terms are evaluated on densities that were converged without them. CCSD(T) is on restricted Hartree–Fock orbitals in x2c-TZVPPall, with a frozen core, and without the empty natural orbitals that MP2 and HSE06 hardly fill. MP2 adds those orbitals and the step to x2c-QZVPPall with diffuse functions, without extrapolating. Whatever the cluster leaves out, such as most of a molecule's binding by dispersion, stays the hybrid's. As a test of the cut, the change from r²SCAN+rVV10 to HSE06-D3(BJ) in the reaction energy differs by 0.06 eV between cluster and slab, or 1% of that value. In six steps of deposition, ωB97M-V's values on a cluster lay a mean 0.07 eV (6%) from its values on the whole slab in our DFT code, mostly binding more, and 0.19 eV (25%) for one adsorption.", "zero_point_terms": "They are harmonic, from the vibrations of 11 atoms at and around the reacting bonds, with all the others held. DFT's are from central differences of 0.03 Å, which soften the turning of an X–H, so that a free H₂'s or HF's reads up to about 200i cm⁻¹. "}, "known_errors": ["Where 17 saddles from the same search were set against experiments, mostly for small molecules on silicon and metals, r²SCAN+rVV10's energy from the gas was off by 0.38 eV on average (70% of their mean size), and too low in 16. Against seven measured activation energies of eliminations from silanes, halodisilanes and germanes in the gas, r²SCAN+rVV10 with zero-point terms was off by 0.18 eV on average (8%), and missed our mark on the changes between like reactions (0.28 eV off, or about 100% of their mean size). On those molecules ωB97M-V (7%) and CCSD(T) (5%) met our marks. The highest step of one atom's removal didn't predict the measured activation energies of eight whole etches of Si and SiO₂, and missed our mark. Three of those, all by halogens or their atoms, had a stage for which no path to a stable product was found, and the other five were off by 0.8 eV on average (about 80%). These checks, and any counts of repeated searches, are from calculations in our DFT code, another code. The quickest 26 of 28 steps that were searched afresh in both codes had the same sort of outcome, though in one a search found only a part of the path. Their r²SCAN+rVV10 barriers and other energies differed by a mean 0.018 eV (under 2%), and by at most 0.05 eV but for two reaction energies (0.13 and 0.28 eV), whose searches probably found different products. The other 2 weren't compared.", "In a random 44 steps with a whole barrier, a harder search from another seed moved that by a mean 0.04 eV (3%), and lowered no highest saddle by over 0.05 eV, but in two it found only a barrier 0.3 or 0.5 eV (5 or 48%) higher. Of eight with a partial or stray path, it lowered one by 1.05 eV (75% of those barriers' mean). Of 11 with no barrier, it gave a saddle in one. ", "Energies are electronic ones, extrapolated to no smearing, with no zero-point, thermal or entropy terms and no spin–orbit coupling. They hold for this slab and coverage, and the slab's size wasn't varied for this case.", "A surface that earlier steps prepared may not be in its lowest form. ", "An earlier step can leave the site far uphill, by up to 4 eV on diamond and SiC and about 1 eV on H-ended (110) faces of Si and Ge. The next step can relieve that strain, which may then be half or more of its reaction energy."], "doubts": ["In this step both of the molecule's halves form new bonds. A step in which one atom is taken and the rest escapes as a radical wasn't searched, and may be easier."], "reacting_bonds": {"mechanism_searched": "The reacting Si atom gains F, and the Si atom from which it parts gains F.", "site_and_mechanism": "directly", "bonds_to_form": ["Si49–F87", "Si58–F88"], "bonds_to_break": ["F87–F88", "Si49–Si58"]}, "outcome": "No barrier was found along this path. DFT followed it to the reacted state. It starts 0.09 eV below the reactants apart, with the gas's nearest atom 2.7 Å from one of the surface's. The etchant was led in along one line, and was let go 2.3 Å from the atom at which it was aimed. From any point to a later one the energy rose by no more than 0.01 eV. A free etchant may well be drawn to another atom first. Only one of the molecule's atoms was led. The molecule's second half reaches its atom only as the structure relaxes, on a stretch where no other spin state was tried. It may well land elsewhere, or escape.", "values": [{"quantity": "barrier from the path's start to its end", "definition": "No saddle was found, in r²SCAN+rVV10. The other methods didn't test that.", "eV": {"r²SCAN+rVV10": 0.0}}, {"quantity": "reaction energy", "definition": "The energy of the path's end less that of the reactants apart. It's negative where the step releases energy. The product is the minimum in which this path ends, and may not be the lowest.", "eV": {"r²SCAN+rVV10": -7.61, "CCSD(T) on a cluster": -7.66, "HSE06-D3(BJ)": -7.34, "rev-vdW-DF2": -7.11, "RPBE": -6.36, "ωB97M-V on a cluster": -7.67}, "agreement": "The slab's 3 methods with dispersion agree on the sign, and span 0.50 eV, or 7% of r²SCAN+rVV10's value. RPBE, without dispersion, has the same sign as r²SCAN+rVV10.", "zero_point_term_to_add_eV": {"r²SCAN+rVV10": 0.11}}], "notes": ["A separate search over sites and conformers found no product of this equation alone that lies more than 0.05 eV below this path's."], "states": {"about": "All of these are r²SCAN+rVV10's, unless a key names another method. An atom's number is its place in the cell, and a bonded neighbour is any atom within about 1.3 times the sum of the covalent radii, which at a saddle can be a mere contact. Energies count from the surface before the step, with any arriving gas far away. Stiff vibrations are the harmonic ones above 1300 cm⁻¹, of the atoms around the reacting bonds alone. A slab's gap and edges are those of the whole thin slab at its k-points, surface states and underside included, so they aren't the material's own. Those points omit Γ, so they can overstate even the slab's gap, and serve only to compare states. Where a molecule has no bound empty level, its LUMO is a state of its box. The dipole is the whole cell's, and is positive where its positive end is on top. Bader's charges are left out where their basins were doubtful, and on a slab with covalent bonds between like atoms, where their signs can mislead. Hirshfeld's are on another scale, and are usually several times smaller. ", "in_order": [{"state": "the surface before the step", "is": "a minimum", "lengths_Å": {"Si49–Si58": 2.35}, "stiff_vibrations_per_cm": [2154, 2171], "bonded_neighbours_Å": {"Si49": "F85 1.62, F84 1.62, Si58 2.35, Si46 2.38", "Si58": "H81 1.49, Si51 2.35, Si49 2.35, Si40 2.36"}, "hirshfeld_charges_e": {"Si49": 0.3, "Si58": 0.07}, "gap_eV": {"r²SCAN+rVV10": 2.05, "HSE06-D3(BJ)": 2.49}, "band_edges_from_the_vacuum_eV": {"r²SCAN+rVV10": {"highest_filled": -5.5, "lowest_empty": -3.45}, "HSE06-D3(BJ)": {"highest_filled": -5.75, "lowest_empty": -3.26}}, "dipole_e_Å": -0.14}, {"state": "the arriving gas", "is": "a molecule of F₂", "lengths_Å": {"F87–F88": 1.4}, "bonded_neighbours_Å": {"F87": "F88 1.40", "F88": "F87 1.40"}, "hirshfeld_charges_e": {"F87": 0.0, "F88": 0.0}, "homo_lumo_gap_eV": {"r²SCAN+rVV10": 4.66, "HSE06-D3(BJ)": 7.13}}, {"state": "the path's start", "is": "no minimum, but the outer end of the line along which the etchant was led", "energy_eV": -0.09, "lengths_Å": {"Si49–F87": 3.86, "Si58–F88": 4.83, "F87–F88": 1.43, "Si49–Si58": 2.35}}, {"state": "the path's end", "is": "a minimum", "energy_eV": -7.61, "lengths_Å": {"Si49–F87": 1.59, "Si58–F88": 1.61, "F87–F88": 2.52, "Si49–Si58": 3.79}, "stiff_vibrations_per_cm": [2180, 2225], "bonded_neighbours_Å": {"Si49": "F87 1.59, F85 1.59, F84 1.59, Si46 2.40", "Si58": "H81 1.48, F88 1.61, Si40 2.34, Si51 2.35", "F87": "Si49 1.59", "F88": "Si58 1.61"}, "hirshfeld_charges_e": {"Si49": 0.46, "Si58": 0.23, "F87": -0.15, "F88": -0.17}, "gap_eV": {"r²SCAN+rVV10": 2.07, "HSE06-D3(BJ)": 2.5}, "dipole_e_Å": -0.22}]}, "structures": {"about": "Positions in Å of the reacting groups and the atoms that hold them, with the vacuum along +z. The minima and saddles are r²SCAN+rVV10's. The slab is periodic in its plane, so two bonded atoms may be printed a cell apart.", "the path's start": "Si40 7.65 6.78 12.96; Si46 5.80 2.65 13.05; Si49 6.19 3.70 15.15; Si51 9.68 4.13 14.88; Si58 7.74 5.46 14.91; H81 7.74 6.35 16.12; F84 7.15 2.64 15.92; F85 5.03 3.70 16.27; F87 7.78 5.00 18.42; F88 7.71 4.16 19.57", "the path's end": "Si40 7.69 6.84 12.95; Si46 5.77 2.59 13.15; Si49 5.86 2.87 15.53; Si51 9.68 4.13 14.88; Si58 8.12 5.88 15.04; H81 8.81 6.91 15.85; F84 5.66 1.41 16.14; F85 4.83 3.68 16.42; F87 7.31 3.20 16.08; F88 6.75 5.65 15.86"}, "run_times": ["search for the lowest product with the learned potential PET-MAD and D3(BJ), 2 runs (86 to 88 atoms): 236 to 248 s each on 16 vCPUs (AMD EPYC, Intel Xeon).", "relaxations with the learned potential PET-MAD and D3(BJ) (86 atoms): 125 s on 8 vCPUs (AMD EPYC).", "search for the step's paths with the learned potential PET-MAD and D3(BJ), 2 runs (88 atoms): 666 to 1,524 s each on 16 vCPUs (AMD EPYC, Intel Xeon).", "starts for a second search with the learned potential PET-MAD and D3(BJ), 2 runs (88 atoms): 357 to 358 s each on 8 vCPUs (AMD EPYC).", "searches for saddles and their ends with a learned potential, and not DFT, 2 runs (88 atoms): 126 to 224 s each on one shared H100.", "single points of a molecule or a capped cluster in HSE06-D3(BJ), ωB97M-V, r²SCAN+rVV10, in a triple-zeta basis, in PySCF, 2 runs (30 to 32 atoms): 376 to 384 s each on 16 vCPUs (AMD EPYC).", "single points of a molecule or a capped cluster in HSE06-D3(BJ), ωB97M-V, r²SCAN+rVV10, in a triple-zeta basis, in PySCF, 3 runs (2 to 19 atoms): 13 to 155 s each on 8 vCPUs (AMD EPYC, Intel Xeon).", "search for open lines to the bond with the learned potential PET-MAD and D3(BJ) (88 atoms): 798 s on 16 vCPUs (AMD EPYC).", "first guesses at the step's saddles with the learned potential PET-MAD and D3(BJ) (88 atoms): 279 s on 16 vCPUs (AMD EPYC).", "relaxations with a learned potential, and not DFT (88 atoms): 30 s on one shared H100.", "checks of the proposed structures with the learned potential PET-MAD and D3(BJ) (88 atoms): 18 s on 8 vCPUs (AMD EPYC).", "search for an intact product with the learned potential PET-MAD and D3(BJ) (88 atoms): 364 s on 16 vCPUs (AMD EPYC).", "CCSD(T) of a molecule or a capped cluster in a triple-zeta basis, with MP2 in a quadruple-zeta one, in PySCF, 2 runs (17 to 19 atoms): 372 to 895 s each on 16 vCPUs (AMD EPYC).", "CCSD(T) of a molecule or a capped cluster in a triple-zeta basis, with MP2 in a quadruple-zeta one, in PySCF (2 atoms): 7 s on 8 vCPUs (AMD EPYC)."]}